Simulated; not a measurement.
{"material": "amorphous Al₇₆Si₂₄ oxynitride with 48% N", "nominal_atomic_percent": {"Al": 32.95, "N": 27.19, "O": 29.45, "Si": 10.41}, "how_its_cells_were_made": "The learned potential PET-MAD-S 1.6 cooled 6 melts of about 102 atoms (starting temperature 3900 to 4100 K) at 85 to 91 K/ps, with its pressure corrected to DFT's, to 45% of their starting temperature, and then to 300 K in a few ps. VASP, in r²SCAN+rVV10 without spin, then relaxed each glass's atoms and volume at 0 K. Springs kept the hot anions from pairing. So fast a quench leaves more disorder than a real glass has, and the composition may really crystallise or unmix.", "cell": "Number 1 of 6. One cell's values scatter about the glass's.", "atoms_in_the_cell": {"Al": 33, "N": 27, "O": 29, "Si": 10}, "structure": {"method": "A learned potential's quench, last relaxed in r²SCAN+rVV10 by our DFT code.", "cubic_cell_side_angstrom": 10.273, "positions_angstrom": {"Al": [[3.15, 0.02, 7.06], [4.95, 4.35, 2.75], [10.17, 0.81, 7.16], [0.5, 6.79, 10.02], [7.99, 10.13, 2.6], [7.77, 2.94, 2.67], [9.27, 7.3, 7.89], [5.05, 9.07, 5.31], [10.0, 9.44, 0.3], [4.11, 3.73, 9.98], [5.41, 2.38, 7.55], [5.8, 1.59, 4.39], [0.43, 2.2, 2.44], [8.79, 4.72, 7.5], [1.89, 8.86, 8.77], [6.71, 3.2, 9.89], [1.29, 8.08, 2.94], [6.95, 5.97, 3.04], [5.11, 1.63, 1.86], [7.42, 7.56, 0.17], [2.92, 0.5, 3.84], [7.56, 9.64, 6.05], [5.39, 8.02, 8.38], [8.82, 4.95, 0.28], [9.35, 2.38, 9.71], [4.67, 0.48, 9.24], [7.58, 0.2, 8.95], [9.92, 3.25, 5.02], [4.46, 6.52, 0.54], [1.47, 1.58, 9.72], [1.81, 6.08, 7.45], [2.4, 5.64, 4.87], [2.57, 3.19, 3.79]], "N": [[5.79, 5.3, 6.06], [3.68, 8.02, 1.18], [6.18, 8.25, 6.56], [6.26, 1.5, 8.97], [8.44, 9.48, 4.37], [5.09, 3.96, 8.46], [9.95, 1.43, 5.45], [0.47, 7.89, 1.23], [0.31, 1.98, 8.41], [1.9, 7.11, 5.94], [3.93, 9.26, 8.42], [4.24, 0.51, 0.73], [6.65, 4.12, 3.62], [4.18, 1.87, 3.53], [1.69, 10.04, 10.24], [8.27, 3.87, 9.03], [0.42, 5.05, 0.31], [7.49, 6.83, 4.59], [5.28, 3.34, 1.06], [8.45, 4.02, 5.86], [8.29, 8.75, 1.41], [9.99, 7.24, 3.53], [9.54, 8.11, 6.24], [6.82, 1.31, 2.8], [8.11, 6.13, 1.62], [5.17, 6.15, 2.33], [1.39, 9.74, 7.14]], "O": [[1.93, 7.06, 8.95], [9.77, 0.55, 2.72], [8.07, 3.22, 0.98], [0.93, 9.37, 4.51], [5.99, 2.7, 5.85], [4.88, 8.47, 3.72], [3.66, 4.56, 4.0], [8.39, 0.17, 7.38], [4.41, 6.62, 7.94], [10.18, 8.5, 8.98], [3.25, 5.18, 0.38], [9.43, 3.12, 3.28], [7.83, 6.34, 7.34], [6.11, 0.22, 5.42], [1.62, 1.67, 3.68], [3.03, 4.9, 6.77], [1.28, 4.12, 4.82], [2.42, 9.63, 2.59], [5.89, 6.85, 9.9], [8.84, 0.59, 10.1], [3.88, 1.49, 7.72], [8.83, 6.67, 9.61], [0.04, 5.72, 7.68], [1.86, 3.61, 2.18], [6.89, 8.88, 9.18], [0.35, 2.2, 0.72], [2.5, 3.02, 9.99], [2.65, 6.94, 3.42], [3.53, 10.02, 5.37]], "Si": [[9.26, 7.38, 2.01], [3.05, 9.61, 1.02], [6.77, 6.7, 6.12], [8.9, 7.76, 4.68], [9.91, 0.2, 4.36], [1.79, 4.26, 0.69], [4.1, 7.45, 2.76], [6.84, 4.09, 5.36], [0.96, 8.49, 6.01], [4.6, 5.17, 7.32]]}}, "density": {"method": "The volume that VASP's r²SCAN+rVV10 gave after the learned potential's quench.", "known_error": "It was 4% from the measured density (root mean square) in 45 oxide glasses and dense films.", "g_per_cm3": 3.08}, "thermal_conductivity": {"method": "Calculated by the harmonic theory of Allen and Feldman, in r²SCAN+rVV10 without spin, by our plane-wave PAW DFT code. That relaxed the cell's atoms again at its volume, to 0.003 eV/Å, and found its force constants by perturbation theory, at 500 eV and Γ. They were interpolated to 4×4×4 wavevectors, with the long-ranged forces of the Born charges. A mode's diffusivity sums its couplings to the others by the heat flux, and we gave that sum's delta function a Gaussian's standard deviation of 1.6 meV, which is four spacings of the lower half of the modes. The modes have Bose–Einstein statistics, and the structure is frozen at every temperature. Anharmonicity, the long free paths of sound waves, any electrons' heat and a film's interfaces are left out.", "known_error": "It usually reads low, and it failed its check on films. For about 55 bulk oxide glasses at room temperature, it gave a median 0.8 of the measured value, and 0.65 to 1.1 for eight in ten. About a quarter of those were measured as diffusivities, which we multiplied by our own heat capacities. For 19 oxide and nitride films the median was 0.8 too, but that range was 0.5 to 1.6, and it predicted the changes between one laboratory's films no better than assuming none. In–Zn and In–Ga–Zn oxides read 0.45 to 0.75, and no oxide of Hf or Zr could be checked. Other temperatures are nearly unchecked, and the cold values can be much lower still, as Si₃N₄'s was at 100 K.", "cautions": ["Some of these results are doubtful; see the notes after them."], "at_300_k_w_per_m_k": 1.45, "along_x_y_and_z_at_300_k_w_per_m_k": [1.45, 1.42, 1.46], "by_temperature_w_per_m_k": {"100 K": 0.529, "150 K": 0.859, "200 K": 1.12, "250 K": 1.31, "300 K": 1.45, "400 K": 1.63, "500 K": 1.74, "600 K": 1.8}, "notes_on_the_results": {"cautions": ["In this cell, the Bragg reflections are near or over our limit for a glass, so there may be some crystalline order.", "In this cell, halving or doubling the Gaussian changes the value at 100 K by 15%."]}}, "dielectric_response": {"method": "Perturbation theory in r²SCAN+rVV10 by our DFT code, on a shifted 2×2×2 mesh, with the ions' part from the harmonic modes at Γ. One soft mode can dominate that part in a cell.", "known_error": "These weren't themselves checked against measurements. In 356 oxide cells both constants were a median 2% above those of a method in VASP, whose static constant erred by about 25% against measured oxides. That one was 1.6 to 1.8 times too high for five of nine films with much La or Zr, and only 0.4 to 0.6 of the four highest measured constants, those of Nb₂O₅, SrTa₂O₆, LaLuO₃ and a bismuth borate.", "electronic_dielectric_constant": 3.47, "static_dielectric_constant": 9.05, "mean_born_charges_e": {"Al": 2.73, "N": -2.32, "O": -2.01, "Si": 3.08}}, "run_times": ["r²SCAN+rVV10 relaxation, perturbation theory with a field and Allen–Feldman sums in our DFT code (99 atoms): 311 s on 16 vCPUs (AMD EPYC)."]}